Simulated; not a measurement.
{"formula": "ScZr2Al", "space_group": "Cmcm", "property": "plasma frequency and Fermi velocity", "method": {"name": "r²SCAN", "program": "The DFT code and BoltzTraP2 26.3.1", "known_error": "In our tests on 28 metals, its plasma frequencies missed the measured ones by 13% in the median and were mostly too high, most of all in the magnets Fe and FeSn, at 1.7 and 2.6 times the measured."}, "notes": ["BoltzTraP2 interpolated the bands from 3872 irreducible k-points. The sums over the Fermi surface are at 300 K, without spin–orbit coupling. The plasma frequency is Drude's, unscreened. All electrons are taken to have one mean free path λ, which isn't calculated. Correlations that make electrons heavier are left out."], "caution": "The crystal's structure or ground state is in some doubt; see the notes after the results.", "structure": {"cell": {"a": 6.217, "b": 10.737, "c": 5.065}, "sites": [["Sc", "4c", 0, 0.1694, 0.25], ["Zr", "8g", 0.2395, 0.4129, 0.25], ["Al", "4c", 0, 0.6671, 0.25]], "relaxed_in": "r²SCAN", "starting_structure": "a calculated one from the Open Quantum Materials Database"}, "values": {"plasma_frequency_eV": 2.65, "rms_fermi_velocity_1e5_m_per_s": 2.43, "resistivity_times_mean_free_path_1e-16_ohm_m2": 18.8, "lowest_plasma_frequency_eV": 2.21, "highest_plasma_frequency_eV": 2.89, "resistivity_times_mean_free_path_along_best_axis_1e-16_ohm_m2": 16.5, "resistivity_times_mean_free_path_along_worst_axis_1e-16_ohm_m2": 24.3}, "ground_state": {"method": "r²SCAN", "program": "dft", "energy_above_hull_meV_per_atom": 40, "magnetic_order": "none"}, "notes_on_the_results": {"notes": ["The plasma frequency is 2.89 eV along c, 2.81 along a and 2.21 along b, with a root mean square of 2.65. On their own k-mesh, these sums have 0.97 states per eV and atom at the Fermi level.", "The resistivity times λ is 16.5 × 10⁻¹⁶ Ω m² along a, 17.3 along c and 24.3 along b, with a harmonic mean of 18.8.", "The remaining notes are on the crystal's structure and ground state.", "Another structure of this formula, one from Alexandria in space group P4/mmm, lies 9 meV per atom below the crystal."]}, "run_times": {"this_property": ["r²SCAN single point with band energies (8 atoms, 256 k-points, bands at 92 k-points): 16 s on 4 vCPUs (Intel Xeon).", "r²SCAN single point with band energies, 9 runs (8 atoms, 256 k-points): from 5 s (bands at 204 k-points) to 49 s (bands at 1,936 k-points) on 16 vCPUs, summing to 3.1 min.", "BoltzTraP2, band interpolation and Boltzmann transport, 4 runs (8 atoms, 8 bands): from 3 s (92 irreducible k-points) to 10 s (1,410 irreducible k-points) on 4 vCPUs (Intel Xeon), summing to 20 s.", "BoltzTraP2, band interpolation and Boltzmann transport (8 atoms, 8 bands, 3,872 irreducible k-points): 55 s on 32 vCPUs (AMD EPYC).", "Together these used 81 vCPU-minutes."]}}